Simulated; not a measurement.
{"formula": "La8IrCu2", "space_group": "C2/m", "property": "plasma frequency and Fermi velocity", "method": {"name": "r²SCAN", "program": "The DFT code and BoltzTraP2 26.3.1", "known_error": "In our tests on 28 metals, its plasma frequencies missed the measured ones by 13% in the median and were mostly too high, most of all in the magnets Fe and FeSn, at 1.7 and 2.6 times the measured."}, "notes": ["BoltzTraP2 interpolated the bands from 1403 irreducible k-points. The sums over the Fermi surface are at 300 K, without spin–orbit coupling. The plasma frequency is Drude's, unscreened. All electrons are taken to have one mean free path λ, which isn't calculated. Correlations that make electrons heavier are left out."], "structure": {"cell": {"a": 18.385, "b": 5.174, "c": 6.946, "beta": 98.88}, "sites": [["La", "4i", 0.0864, 0, 0.4334], ["La", "4i", 0.1625, 0, 0.9621], ["La", "4i", 0.2982, 0, 0.6585], ["La", "4i", 0.4669, 0, 0.2043], ["Ir", "2a", 0, 0, 0], ["Cu", "4i", 0.3066, 0, 0.2539]], "relaxed_in": "r²SCAN", "starting_structure": "a calculated one from the Alexandria database"}, "values": {"plasma_frequency_eV": 2.47, "rms_fermi_velocity_1e5_m_per_s": 2.96, "resistivity_times_mean_free_path_1e-16_ohm_m2": 25.4, "lowest_plasma_frequency_eV": 2.16, "highest_plasma_frequency_eV": 2.77, "resistivity_times_mean_free_path_along_best_axis_1e-16_ohm_m2": 20.8, "resistivity_times_mean_free_path_along_worst_axis_1e-16_ohm_m2": 31.6}, "ground_state": {"method": "r²SCAN", "program": "dft", "energy_above_hull_meV_per_atom": 41, "magnetic_order": "none"}, "notes_on_the_results": {"notes": ["The plasma frequency is 2.77 eV along b, 2.45 at 16° from [10−1] and 2.16 at 33° from [101], with a root mean square of 2.47. On their own k-mesh, these sums have 0.79 states per eV and atom at the Fermi level.", "The resistivity times λ is 20.8 × 10⁻¹⁶ Ω m² along b, 26.0 at 23° from [10−1] and 31.6 at 26° from [101], with a harmonic mean of 25.4."]}, "run_times": {"this_property": ["r²SCAN single point with band energies, 8 runs (11 atoms, 162 k-points): from 17 s (bands at 69 k-points) to 46 s (bands at 701 k-points) on 16 vCPUs, summing to 4.3 min.", "BoltzTraP2, band interpolation and Boltzmann transport, 4 runs (11 atoms): from 3 s (9 bands, 69 irreducible k-points) to 13 s (9 bands, 1,403 irreducible k-points) on 4 vCPUs (AMD EPYC), summing to 24 s.", "Together these used 70 vCPU-minutes."]}}